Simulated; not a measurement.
{"formula": "NaAlSiO4", "space_group": "Pca2_1", "property": "point defect", "of": {"defect": "V on Al's site", "site": ["Al", "4a", 0.2203, 0.5472, -0.003]}, "method": {"name": "HSE06 supercell at one k-point, with the atoms held where r²SCAN left them after a search in PBEsol, and corrected for its size", "program": "VASP 6.6.1, with our DFT code for the band gap and the permittivities, and pydefect 0.10.1 for the correction", "known_error": "Twelve levels of V to Ni in five semiconductors, none an oxide or halide, lay 0.2 eV too near the valence band on average and up to 0.75."}, "notes": ["VASP then ran HSE06 on four of the defect's structures and on the perfect cell, with the atoms held. Those are the states that were stable in r²SCAN or might become so, with any other spin that lay lowest in PBEsol but that neither of the two could hold, and the hybrid hasn't tested any other charge. The valence-band top is the perfect cell's highest level, moved by r²SCAN's step from its k-point to the true top, and the gap of 6.5 eV is HSE06's by our DFT code.", "Where V has a partly filled d or f shell, its levels are less sure, since its structures and spins come from semilocal functionals, and a hybrid too can misplace such a shell.", "Only the nearest neighbours are listed, so longer bonds may be left out.", "The remaining notes are on the crystal's structure and ground state.", "The gap in r²SCAN is typically 20 to 30% too narrow, by our tests."], "caution": "Some of these results are doubtful; see the notes after them.", "values": {"host_band_gap_eV": 6.52, "stable_charges": [2, 1, 0, -1], "transition_levels": [{"charges": "+2/+1", "above_valence_band_eV": 1.1, "below_conduction_band_eV": 5.43}, {"charges": "+1/0", "above_valence_band_eV": 2.83, "below_conduction_band_eV": 3.69}, {"charges": "0/-1", "above_valence_band_eV": 6.13, "below_conduction_band_eV": 0.39}]}, "structure": {"cell": {"a": 10.259, "b": 5.16, "c": 13.999}, "sites": [["Na", "4a", 0.0243, 0.0487, 0], ["Na", "4a", 0.2123, 0.5582, 0.2476], ["Al", "4a", 0.0274, 0.9404, 0.7491], ["Al", "4a", 0.2203, 0.5472, -0.003], ["Si", "4a", 0.0312, 0.4412, 0.6224], ["Si", "4a", 0.2225, 0.0468, 0.3741], ["O", "4a", 0.0024, 0.856, 0.1515], ["O", "4a", -0.0075, 0.6241, 0.7124], ["O", "4a", 0.0575, 0.4882, 0.0296], ["O", "4a", 0.0708, 0.9875, 0.3482], ["O", "4a", 0.1837, 0.483, 0.5975], ["O", "4a", 0.1908, 0.9628, 0.7825], ["O", "4a", 0.2632, 0.8754, 0.4667], ["O", "4a", 0.2444, 0.3517, 0.3979]], "relaxed_in": "r²SCAN", "starting_structure": "a measured one from the Crystallography Open Database"}, "ground_state": {"method": "r²SCAN", "program": "our DFT code", "energy_above_hull_meV_per_atom": 0, "magnetic_order": "none"}, "notes_on_the_results": {"notes": ["Charges from +2 to −2 were calculated, in a supercell of 112 atoms whose images lie 10.3 Å apart. There, at one mean-value k-point, away from Γ, VASP relaxed 26 defect structures with PBEsol, and then, with r²SCAN, the best at each charge that the defect held. A relaxation stops, often at its first step in the second functional, once it is predicted to gain under 4 meV more in the first or 8 meV in the second, and that gain is counted. One that runs out of steps may have up to 50 meV left. The size correction (after Kumagai and Oba) uses a static permittivity of 4.6 to 5.6 by axis. Of two sites it is on the one that is lowest at a charge of +2, by 0.02 eV in PBEsol. Its other charges were started only there, and on another site its levels may differ.", "As the Fermi level rises through the gap, the defect's charge goes from +2 to +1, then 0, then −1. (+2/+1) lies 1.10 eV above the valence-band top and 5.43 eV below the conduction-band bottom. (+1/0) lies 2.83 eV above the valence-band top and 3.69 eV below the conduction-band bottom. (0/−1) lies 6.13 eV above the valence-band top and 0.39 eV below the conduction-band bottom.", "Counting from the valence-band top, the study from r²SCAN's energies, in the same gap, has (+2/+1) at 1.63 eV; (+1/0) at 3.22 eV; (0/−1) at 6.18 eV.", "At a charge of +2, it has 4 O at 1.72 Å, where Al had 4 O at 1.75 Å. At a charge of +1, with one unpaired electron and 96% of the atoms' spin on one V, it has 4 O at 1.80 Å, where Al had 4 O at 1.75 Å. At a charge of 0, with two unpaired electrons and 97% of the atoms' spin on one V, it has 4 O at 1.89 Å, where Al had 4 O at 1.75 Å. At a charge of −1, with three unpaired electrons and 98% of the atoms' spin on one V, it has 4 O at 1.98 to 2.05 Å, where Al had 4 O at 1.75 Å.", "At a charge of +2, HSE06 leaves a force of 0.8 eV/Å, net of any in the perfect cell, on an atom, so that state might gain up to some tenths of an eV by relaxing.", "HSE06 often makes so wide a gap too narrow, by a few tenths of an eV or, in the widest, by over 2 eV, so levels may lie further from one edge or both than is given, and one just inside the true gap may be missed."]}, "run_times": {"this_property": ["Our DFT code, r²SCAN single point (56 atoms, 16 k-points): 35 s on 4 vCPUs (AMD EPYC).", "Our DFT code, HSE06 single point (56 atoms, 8 k-points): 2.1 min on 32 vCPUs (AMD EPYC).", "Our DFT code, r²SCAN single point with band energies (56 atoms, 32 k-points, bands at 4 k-points): 24 s on 16 vCPUs (AMD EPYC).", "Our DFT code, r²SCAN DFPT Γ-point phonons, permittivity and Born charges with their ground state (56 atoms, 16 k-points, further k-points of its own for the field's response): 3.6 min on 16 vCPUs (AMD EPYC).", "pydefect, finite-size charge corrections, 28 runs: 2 to 8 s each on 4 vCPUs, summing to 75 s.", "Its runs, timed or not, include those on the perfect crystal, and the semilocal search for the defect's structures."]}}